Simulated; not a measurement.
{"formula": "NiF2", "space_group": "Pa-3", "property": "relaxed structure and formation energy", "method": {"name": "r²SCAN+U (U = 2.4 eV on Ni)", "program": "dft", "known_error": "On oxides and halides with a U in our tests, it missed measured formation enthalpies by 0.03 eV per atom and volumes by 1% on average. Its competing phases and elements may have used any of our builds. Put on one zero, their energies agreed within 0.13 meV per atom in nine of ten, but about one magnetic run in fifty ended in another state."}, "notes": ["A learned potential took the relaxation's first steps, and DFT finished it. No distortion of lower symmetry was looked for, except any that an order of spins or orbitals brings, so the crystal may be unstable against one.", "The hull is built from a list of measured and predicted phases of these elements, in the same method. Most of those were relaxed by a learned potential and then loosely by DFT, which in a few left the potential's cell as it was.", "The energies of the metals with a U, and of O₂, F₂ and Cl₂, each have a shift that is fitted to measured formation enthalpies.", "In our tests on fluorides of Cr and Co, the method favoured the metal's higher valence by about 0.2 eV per metal atom, which bears on the energy above the hull.", "The formation energy is relative to Ni's fitted energy and F₂'s fitted energy.", "In our tests on five chlorides and bromides, the gap in r²SCAN with a U was up to 1.5 eV too narrow. We have tested no fluoride, whose gap may be several eV too narrow.", "r²SCAN+U can choose the wrong magnetic order, or give one to a crystal that really has none."], "caution": "Some of these results are doubtful; see the notes after them.", "values": {"formation_energy_eV_per_atom": -2.268, "energy_above_hull_meV_per_atom": 41, "band_gap_eV": 4.66, "gap_is_direct": false, "least_direct_gap_eV": 4.68, "density_g_per_cm3": 5.28, "volume_Å3_per_atom": 10.14, "magnetic_order": "antiferromagnetic", "kind_of_order_is_decided_in_this_method": true, "net_moment_μB_per_formula_unit": 0.0, "dimensions_of_bonding": 3, "is_polar": false, "nearest_neighbours_Å": {"Ni–F": 2.03}, "neighbours": {"Ni": "6 F at 2.03 Å [NiF₆ octahedron, angles 82 to 98°]", "F": "3 Ni at 2.03 Å"}, "shortest_distances_of_other_pairs_Å": {"Ni–Ni": 3.5}, "lowest_mixture_of_other_formulas": [{"formula": "NiF3", "space_group": "R-3", "share_of_atoms": 0.889, "formation_energy_eV_per_atom": -1.849, "structure_is_from": "the Materials Project"}, {"formula": "Ni", "share_of_atoms": 0.111}], "energy_above_that_mixture_meV_per_atom": -624}, "measured": ["Measured on NiF2 (P42/mnm): band gap 9.0 eV.", "Measured on NiF2 (rutile, P42/mnm): density 4.82 g/cm³.", "Measured on NiF2 (P42/mnm): density 4.7 g/cm³ (298 K).", "Measured on NiF2 (P42/mnm): density 4.814 g/cm³ (298 K, X-ray lattice constants).", "Measured on NiF2 (P42/mnm): formation enthalpy -651.5 kJ/mol (298 K).", "Measured on NiF2 (rutile, P42/mnm): formation enthalpy -2.25 eV/atom.", "Measured on NiF2 (P42/mnm): formation enthalpy -651 kJ/mol, or -2.25 eV/atom (298 K, thermochemical tables).", "Measured on NiF2 (P42/mnm): volume 11.11 Å³/atom (diffraction)."], "structure": {"cell": {"a": 4.956}, "sites": [["Ni", "4a", 0, 0, 0], ["F", "8c", 0.3442, 0.3442, 0.3442]], "relaxed_in": "r²SCAN+U (U = 2.4 eV on Ni)", "before_relaxation": {"source": "a calculated one from the Alexandria database", "space_group": "Pa-3", "cell": {"a": 5.01}, "sites": [["Ni", "4a", 0, 0, 0], ["F", "8c", 0.343, 0.343, 0.343]]}}, "notes_on_the_results": {"notes": ["Through its 6 F, Ni shares corners with 12 Ni (Ni–F–Ni 120°).", "The crystal lies 41 meV per atom above another structure of this formula, a measured one (COD 2100985) in space group P4_2/mnm. That structure has a formation energy of −2.309 eV per atom and 11.2 Å³ per atom, and is listed with 6 atoms in its primitive cell. On its own mesh of k-points, that structure's gap is 4.8 eV in r²SCAN+U (a full calculation may find another magnetic order, and a gap that differs by about 1 eV).", "The lowest calculated mixture of competing phases rests on the fitted energy of Ni, with which that metal's compounds are usually off by 0.1 eV for each of its atoms, and seldom by over 0.3. Alloys and other metal-rich compounds of Ni are left out in r²SCAN+U, and one of them might lower the mixture.", "Occupations of the d shells' natural orbitals, out of 1 for each spin, with U = 2.4 eV on Ni: Ni, majority 1.00 × 5 and minority 1.00 × 3, 0.10 × 2.", "The band gap is indirect, from Γ to X. The least direct gap lies at Γ."]}, "run_times": {"relaxation_and_ground_state": ["The learned potential PET-OMat, first guess at the structure, which DFT may not use (12 atoms): 8 s on 4 vCPUs (Intel Xeon).", "r²SCAN+U single point, 10 runs: from 5 s (12 atoms, 5×5×5 k-mesh, light settings) to 21 s (24 atoms, 64 k-points, spin-polarised, light settings) on 4 vCPUs, summing to 1.8 min.", "r²SCAN+U single point, 4 runs (spin-polarised): from 7 s (24 atoms, 4×4×4 k-mesh, light settings) to 15 s (12 atoms, 432 k-points) on 16 vCPUs, summing to 39 s.", "r²SCAN+U relaxation (12 atoms, 5×5×5 k-mesh, spin-polarised, 5 steps): 11 s on 4 vCPUs (Intel Xeon).", "r²SCAN+U relaxation (12 atoms, 432 k-points, spin-polarised, 5 steps): 24 s on 16 vCPUs (Intel Xeon).", "r²SCAN+U single point with band energies, 2 runs (12 atoms, 432 k-points, spin-polarised): 14 s (bands at 10 k-points) and 19 s (bands at 134 k-points) on 16 vCPUs (AMD EPYC).", "Together these used 34 vCPU-minutes."]}}